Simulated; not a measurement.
{"reaction": "[Cu(NH₃)(H₂O)₂]⁺ + NH₃ ⇌ [Cu(NH₃)₂]⁺ + 2 H₂O", "what": "Binding of NH₃, to give Cu(I) with 2 × ammonia, at a net charge of +1", "ligand": {"name": "ammonia", "as_a_neutral_molecule": "NH₃", "SMILES_without_its_movable_protons,_and_with_its_donors_numbered": "[NH3:1]"}, "about": "An equilibrium in water at 25 °C and infinite dilution, of the sort that decides what wet etches, cleans and polishes dissolve and keep in solution. A complex here has one central atom, and is given in its lowest form found, with whatever number of bound waters that has. Ions and ligands are crossed to fill series, so many of these species would really precipitate, polymerise or react further, or form too slowly to be seen, and none of that is considered.", "series": ["Binding of NH₃, to give M(I) with 2 × ammonia, at a net charge of +1", "Binding of L, with a charge of 0, to give Cu(I) with 2 × L, at a net charge of +1", "Binding of NH₃, to give Cu(I) with n × ammonia, at a net charge of +1"], "method": {"solvent": "There are two models of the water, both inside a continuum. The fuller one gives each solute 12 explicit outer waters, beyond any that are bound to its centre. The other has no outer waters. The continuum has no hydrogen bonds, and hydrates small or highly charged ions too weakly, so without outer waters a reaction that neutralises charge is often too favourable by many powers of ten.", "structures": "The learned potential OrbMol-v2, with a cheap continuum and corrections from DFT, searched the number of bound waters, the donors, the protons' places, the shape and the conformation. The lowest forms were then relaxed in B3LYP-D4 by PySCF, in C-PCM water with SMD's radii, with def2-SVP on H to F, def2-TZVP on heavier atoms (less the main groups' f functions), and diffuse functions on N, chalcogens and halogens. They were ranked by their free energy in ωB97M-V, the main method, less 8 kJ/mol for each bound water, which is our estimate of its gain from outer waters. The lowest was given outer waters, as were any close second and any likely form with one or two more bound waters, which may last only among outer ones. The lowest of those was then taken, by that method and the potential's vibrations, or by DFT's own where those were in doubt. It's used in every method. The model with no outer waters uses the form from which that cluster was begun, which needn't be its own lowest. Except under its clusters, a species is described below as it is with no outer waters.", "outer_waters": "The learned potential searched about 250 arrangements of the outer waters on that form, and B3LYP-D4 relaxed the whole of the likeliest cluster in which the solute keeps its protons and ligands. Its vibrations are from one-sided differences of DFT's forces, less the potential's estimate of their anharmonic error. A solute X has the chemical potential of X(H₂O)₁₂, less that of (H₂O)₁₂ at a twelfth of the liquid's concentration. One minimum so stands for the liquid's many arrangements. Bound waters may come off as it relaxes, which leaves more than 12 outer ones, and those further ones are subtracted at water's own chemical potential. The solute's conformation isn't searched again among the waters, so it may keep an inner hydrogen bond that they would really open. A free ligand, or an ion with only water's ligands, usually has the mean of two or three independent searches. Any CCSD(T) value with outer waters is ωB97M-V's, plus what CCSD(T) changes in the reaction without them, in which each proton is for this counted as H₃O⁺ less H₂O. There is none if a species has another form among the waters.", "free_energies": "All methods share the terms for nuclear motion: a rigid rotor with B3LYP-D4's unscaled harmonic vibrations, from differences of its forces, with Grimme's free-rotor entropy for modes under about 100 cm⁻¹. Small imaginary wavenumbers, which waters' nearly free turns often give, count as real. The terms include the spin's multiplicity and the symmetry number, which for a complex and its clusters is that of its donors on the nearest ideal polyhedron, halved if it's chiral and its ligand isn't. A linear complex has the whole molecule's, if that is larger. Other forms, conformers and orbital degeneracy aren't counted. Solutes are at 1 mol/L, and water is the pure liquid.", "energies": "Final energies are single points by PySCF, in the def2-TZVPD basis with density fitting, in SMD's continuum of water at 25 °C, with SMD18's radii for Br and I and at least 2 Å for each metal. Elements past Kr have def2's scalar-relativistic core potentials, and there is no other relativity, no spin–orbit coupling and no counterpoise correction. The second continuum is C-PCM, with 1.2 times the van der Waals radii (1.32 Å for H, and at least 2.4 Å for metals) and no surface tensions. The values in a vacuum are on the same structures. There most ions with two or more negative charges don't bind their last electrons, which only the basis holds in. CCSD(T) is a composite estimate of its basis limit in a vacuum, with ωB97M-V's solvation energy added: Hartree–Fock in quadruple zeta, MP2's correlation extrapolated from triple and quadruple zeta (both by PySCF), and Psi4's DLPNO-CCSD(T) less its local MP2 in triple zeta, with its normal cut-offs, but for a tight one on pairs and looser ones on triples. The bases are jun-cc-pV(n+d)Z for H, B to F and Al to Cl, cc-pwCVnZ for the d block, and aug-cc-pwCVnZ less its highest diffuse shell for the heavier p block, with core potentials from Cu on. The d block's outer cores and the heavier p block's d shells are correlated, and other cores are frozen. On 14 small reactions of ours, the local approximation was 0.014 eV (0.6% of their mean size) from canonical CCSD(T) on average, and at most 0.04 eV (3%), and bound every complex a little too weakly.", "water": "With outer waters, a water molecule's chemical potential is the step from (H₂O)₁₂ to (H₂O)₁₃, by the means of about 16 searches of each. Without them, it's that of one molecule in the continuum, at 55.34 mol/L.", "properties": "Charges, spins and Wiberg's bond orders are of ωB97M-V's orbitals in SMD, in intrinsic atomic orbitals that are built on the free atoms' Hartree–Fock orbitals. The frontier levels are that calculation's too, where the lowest empty one is often a diffuse state, and the dipole is about the centre of mass.", "tests": "Of 464 species that were searched again with twice the starts, 13 came out over 14 kJ/mol lower with outer waters, which is 2.5 powers of ten in a constant, and 13 as much higher. The largest fall was 25 kJ/mol. Of 925 searches of outer waters on ions that had several, 1 ended over 25 kJ/mol above their middle one, or the lower of two. Such a stray is left out, but wouldn't be noticed in a complex with a ligand, which nearly always has only one. In 189 reactions with no outer waters, ωB97M-V/def2-QZVPPD was 2.9 kJ/mol from the main method on average (4.2% of their free energies' mean size). In 189 reactions with no outer waters, ωB97M-V by Psi4 was 0.9 kJ/mol from the main method on average (1.3% of their free energies' mean size).", "runs": "The runs below include those on rival forms, whose warnings needn't apply to the forms that are used."}, "results": [{"model": "with 12 outer waters", "equation": "[Cu(NH₃)(H₂O)₂]⁺ + NH₃ ⇌ [Cu(NH₃)₂]⁺ + 2 H₂O", "known_error": "Against 553 binding constants that were measured, or follow from measured constants, ωB97M-V's values with 12 outer waters were 2.5 powers of ten off on average (50% of their mean size), with a mean error of +1.8. The other methods' average misses were: PBE0-D3(BJ) 3.3, r²SCAN-D4 2.9, CCSD(T) 2.5 (on 131). Between like-charged cases that differ only in the ion or the ligand, the 2741 changes were off by 67% of their measured mean size, and 92% of the 1754 of a power of ten or more had the right sign. Within one oxidation state, the 2708 changes were off by 67% of their measured mean size, and 92% of the 1736 of a power of ten or more had the right sign. The check of ωB97M-V, whose marks were 2 powers of ten, 50% and 85%, was missed. For the 270 with a ligand that we class, like this one, as binding by one donor, the mean error was +0.3, with a standard deviation of 1.9. For the 8 with this case's charges, the mean error was +0.3, with a standard deviation of 1.5. For the 5 with this ion, the mean error was −1.1, with a standard deviation of 1.3. For the 23 with this ligand, the mean error was +1.3, with a standard deviation of 1.1.", "scatter": "Independent searches of one solute's outer waters scatter by about 6 kJ/mol, which here is a standard deviation of about 1.5 in the value.", "log₁₀ K of binding": {"ωB97M-V": 5.8, "PBE0-D3(BJ)": 5.8, "r²SCAN-D4": 6.0, "CCSD(T)": 8.1}, "agreement": "The 4 methods agree in sign, and span 2.3, or 40% of ωB97M-V's value. They share the structures and the model of the water, whose errors aren't in that spread."}, {"model": "with no outer waters", "equation": "[Cu(NH₃)(H₂O)₂]⁺ + NH₃ ⇌ [Cu(NH₃)₂]⁺ + 2 H₂O", "known_error": "Against 553 binding constants that were measured, or follow from measured constants, ωB97M-V's values with no outer waters were 9.3 powers of ten off on average (185% of their mean size), with a mean error of +9.3. The other methods' average misses were: PBE0-D3(BJ) 10.0, r²SCAN-D4 10.1, LC-ωPBE-D3(BJ) 10.4, CCSD(T) 9.1 (on 188). Between like-charged cases that differ only in the ion or the ligand, the 2741 changes were off by 121% of their measured mean size, and 93% of the 1754 of a power of ten or more had the right sign. Within one oxidation state, the 2708 changes were off by 120% of their measured mean size, and 93% of the 1736 of a power of ten or more had the right sign. The check of ωB97M-V, whose marks were 2 powers of ten, 50% and 85%, was missed. For the 270 with a ligand that we class, like this one, as binding by one donor, the mean error was +6.9, with a standard deviation of 5.1. For the 8 with this case's charges, the mean error was +3.2, with a standard deviation of 1.3. For the 5 with this ion, the mean error was +1.9, with a standard deviation of 2.8. For the 23 with this ligand, the mean error was +3.0, with a standard deviation of 1.5.", "log₁₀ K of binding": {"ωB97M-V": 8.4, "PBE0-D3(BJ)": 9.4, "r²SCAN-D4": 8.7, "LC-ωPBE-D3(BJ)": 9.7, "CCSD(T)": 10.6}, "agreement": "The 5 methods agree in sign, and span 2.2, or 26% of ωB97M-V's value. They share the structures and the model of the water, whose errors aren't in that spread.", "in_another_continuum": {"ωB97M-V in C-PCM": 7.4}}], "free_energy's_parts_kJ_per_mol": {"ωB97M-V energy in a vacuum": -20.6, "ωB97M-V SMD solvation": -27.1, "B3LYP-D4 nuclear motion, with spin and symmetry": -0.1, "total with no outer waters": -47.8, "ωB97M-V change to the model with outer waters": 14.4, "total with 12 outer waters": -33.4}, "species": [{"species": "[Cu(NH₃)(H₂O)₂]⁺", "spin": "singlet", "coordination_number": 3, "shape": "distorted T-shaped", "opposite_each_other": ["H₂O and NH₃"], "bonds_to_the_centre": [{"donor": "NH₃", "B3LYP-D4_lengths_Å": [1.941], "ωB97M-V_bond_orders": [0.27]}, {"donor": "H₂O", "B3LYP-D4_lengths_Å": [1.978, 2.33], "ωB97M-V_bond_orders": [0.17, 0.06]}], "ωB97M-V_charges_e": {"Cu": 0.72, "NH₃": 0.15, "H₂O, on average": 0.06}, "most_positive_proton": {"on": "O", "ωB97M-V_charge_e": 0.441, "B3LYP-D4_bond_length_Å": 0.971}, "ωB97M-V_levels_eV": {"highest filled": -8.848, "lowest empty": 0.523}, "ωB97M-V_dipole_D": 1.2, "ωB97M-V_SMD_solvation_energy_kJ_per_mol": -269.2, "CCSD_T1_diagnostic": 0.0162, "B3LYP-D4_zero_point_energy_kJ_per_mol": 224.5, "symmetry_number": 1, "searched": {"relaxations by the learned potential": 264, "constitutions ranked by DFT": 8, "forms that DFT began to relax": 6}, "other_forms": [{"form": "[Cu(NH₃)(H₂O)₃]⁺", "spin": "singlet", "shape": "tetrahedral", "donors": {"NH₃": 1, "H₂O": 3}, "free_energy_above_it_with_no_outer_waters_kJ_per_mol": {"ωB97M-V": 10.7, "PBE0-D3(BJ)": 12.8, "r²SCAN-D4": 10.8, "LC-ωPBE-D3(BJ)": 14.2}}, {"form": "[Cu(NH₃)(H₂O)]⁺", "spin": "singlet", "shape": "linear", "donors": {"NH₃": 1, "H₂O": 1}, "free_energy_above_it_with_no_outer_waters_kJ_per_mol": {"ωB97M-V": -2.7, "PBE0-D3(BJ)": -3.7, "r²SCAN-D4": 0.9, "LC-ωPBE-D3(BJ)": -4.7}}], "forms_compared_with_outer_waters": {"about": "Each is from its own search, and as DFT left it. Their free energies are by ωB97M-V and the learned potential's vibrations, and are unsure by about 10 kJ/mol. ", "forms": [{"form": "[Cu(NH₃)(H₂O)₂]⁺", "spin": "singlet", "shape": "T-shaped", "donors": {"NH₃": 1, "H₂O": 2}, "free_energy_kJ_per_mol": 0}, {"form": "[Cu(NH₃)(H₂O)₃]⁺", "spin": "singlet", "shape": "seesaw", "donors": {"NH₃": 1, "H₂O": 3}, "free_energy_kJ_per_mol": 13}]}, "its_clusters_with_outer_waters": [{"hydrogen_bonds_given_to_the_outer_waters": 6, "hydrogen_bonds_taken_from_them": 3, "ωB97M-V_charge_on_them_e": 0.2, "B3LYP-D4_bonds_to_the_centre_Å": {"NH₃": [1.926], "H₂O": [1.936, 2.533]}, "ωB97M-V_chemical_potential_less_that_with_no_outer_waters_kJ_per_mol": 10.2}]}, {"species": "NH₃", "spin": "singlet", "most_positive_proton": {"on": "N", "ωB97M-V_charge_e": 0.304, "B3LYP-D4_bond_length_Å": 1.023}, "ωB97M-V_most_negative_donor's_charge_e": -0.91, "ωB97M-V_levels_eV": {"highest filled": -10.225, "lowest empty": 1.528}, "ωB97M-V_dipole_D": 2.06, "ωB97M-V_SMD_solvation_energy_kJ_per_mol": -13.8, "CCSD_T1_diagnostic": 0.0081, "B3LYP-D4_zero_point_energy_kJ_per_mol": 88.7, "symmetry_number": 3, "searched": {"relaxations by the learned potential": 88, "constitutions ranked by DFT": 1, "forms that DFT began to relax": 1}, "its_clusters_with_outer_waters": [{"hydrogen_bonds_given_to_the_outer_waters": 0, "hydrogen_bonds_taken_from_them": 1, "ωB97M-V_charge_on_them_e": -0.11, "ωB97M-V_chemical_potential_less_that_with_no_outer_waters_kJ_per_mol": 13.4}, {"hydrogen_bonds_given_to_the_outer_waters": 0, "hydrogen_bonds_taken_from_them": 1, "ωB97M-V_charge_on_them_e": -0.12, "ωB97M-V_chemical_potential_less_that_with_no_outer_waters_kJ_per_mol": 7.4}, {"hydrogen_bonds_given_to_the_outer_waters": 1, "hydrogen_bonds_taken_from_them": 1, "ωB97M-V_charge_on_them_e": -0.1, "ωB97M-V_chemical_potential_less_that_with_no_outer_waters_kJ_per_mol": 12.0}]}, {"species": "[Cu(NH₃)₂]⁺", "spin": "singlet", "coordination_number": 2, "shape": "linear", "bonds_to_the_centre": [{"donor": "NH₃", "B3LYP-D4_lengths_Å": [1.919, 1.919], "ωB97M-V_bond_orders": [0.28, 0.28]}], "ωB97M-V_charges_e": {"Cu": 0.69, "NH₃, on average": 0.16}, "most_positive_proton": {"on": "N", "ωB97M-V_charge_e": 0.345, "B3LYP-D4_bond_length_Å": 1.025}, "ωB97M-V_levels_eV": {"highest filled": -9.398, "lowest empty": 0.705}, "ωB97M-V_dipole_D": 0.02, "ωB97M-V_SMD_solvation_energy_kJ_per_mol": -248.5, "CCSD_T1_diagnostic": 0.0168, "B3LYP-D4_zero_point_energy_kJ_per_mol": 201.0, "B3LYP-D4_symmetric_stretch_of_the_bonds_to_the_centre_cm⁻¹": 433, "symmetry_number": 6, "searched": {"relaxations by the learned potential": 352, "constitutions ranked by DFT": 7, "forms that DFT began to relax": 6}, "B3LYP-D4_harmonic_wavenumbers_cm⁻¹": "25i 139 140 433 532 606 607 644 644 1226 1228 1576 1577 1578 1578 3445 3445 3544 3544 3544 3545", "B3LYP-D4_atoms_Å": "Cu 0.000 0.000 0.000; N 1.440 -0.722 -1.042; H 2.358 -0.448 -0.679; H 1.425 -1.747 -1.061; H 1.403 -0.410 -2.018; N -1.444 0.721 1.038; H -1.607 0.186 1.897; H -2.328 0.721 0.519; H -1.269 1.690 1.323", "its_clusters_with_outer_waters": [{"hydrogen_bonds_given_to_the_outer_waters": 1, "hydrogen_bonds_taken_from_them": 0, "ωB97M-V_charge_on_them_e": 0.07, "B3LYP-D4_bonds_to_the_centre_Å": {"NH₃": [1.928, 1.931]}, "ωB97M-V_chemical_potential_less_that_with_no_outer_waters_kJ_per_mol": 17.4}], "the_first_cluster's_B3LYP-D4_atoms_Å": "Cu 0.000 0.000 0.000; N 1.451 0.178 -1.261; H 2.162 0.835 -0.927; H 1.926 -0.718 -1.408; H 1.155 0.507 -2.183; N -1.498 -0.127 1.207; H -1.352 -0.826 1.951; H -2.365 -0.383 0.727; H -1.680 0.765 1.675; O 1.968 -0.842 1.711; H 2.186 -1.309 2.551; H 2.832 -0.754 1.248; O 4.482 -1.014 0.579; H 5.073 -0.272 0.381; H 4.804 -1.406 1.431; O -0.315 -1.893 -3.350; H -0.487 -0.939 -3.320; H 0.669 -1.975 -3.441; O -1.181 -2.045 3.517; H -0.625 -2.850 3.388; H -2.018 -2.362 3.887; O 2.449 -2.213 4.102; H 1.846 -1.579 4.562; H 1.875 -2.971 3.847; O 1.092 1.437 2.983; H 1.850 2.009 3.175; H 1.458 0.699 2.438; O 5.020 -2.074 3.031; H 4.131 -2.146 3.451; H 5.378 -2.974 3.039; O 3.348 -2.907 -1.149; H 2.563 -3.121 -0.592; H 3.824 -2.222 -0.630; O 2.382 -2.251 -3.601; H 2.776 -2.450 -2.711; H 2.838 -1.453 -3.907; O 1.164 -3.239 0.547; H 1.348 -2.339 0.906; H 0.338 -3.150 0.006; O -1.064 -3.090 -1.012; H -0.819 -2.623 -1.852; H -1.773 -2.556 -0.624; O 0.530 -0.433 5.015; H 0.711 0.306 4.390; H -0.162 -0.964 4.559; O 0.638 -4.059 3.067; H 0.510 -5.010 3.198; H 0.811 -3.925 2.098"}], "run_times": ["a search by a learned potential (OrbMol-v2, with a cheap continuum), with single points by B3LYP-D4 in C-PCM water in PySCF, 4 runs (3 to 14 atoms): 18 to 108 s each on 8 vCPUs (AMD EPYC, Intel Xeon).", "relaxation of the likeliest forms by B3LYP-D4 in C-PCM water, in PySCF, 5 runs (3 to 15 atoms): 17 to 365 s each on 4 vCPUs (AMD EPYC).", "a search by a learned potential (OrbMol-v2, with a cheap continuum), with single points and forces by B3LYP-D4 in C-PCM water in PySCF, 2 runs (14 to 15 atoms): 92 to 132 s each on 8 vCPUs (AMD EPYC).", "vibrations by B3LYP-D4 in C-PCM water, in PySCF, 6 runs (3 to 14 atoms): 5 to 315 s each on 4 vCPUs (AMD EPYC, Intel Xeon).", "def2-TZVPD single points in PySCF, in four functionals in SMD water, and in ωB97M-V also in C-PCM and a vacuum, 6 runs (3 to 14 atoms): 11 to 178 s each on 4 vCPUs (AMD EPYC, Intel Xeon).", "a search of outer waters by a learned potential (OrbMol-v2, with a cheap continuum), 7 runs (40 to 50 atoms): 514 to 1,100 s each on 32 vCPUs (AMD EPYC).", "relaxation with outer waters by B3LYP-D4 in C-PCM water, in PySCF, 7 runs (40 to 50 atoms): 252 to 1,749 s each on 16 vCPUs (AMD EPYC, Intel Xeon).", "def2-TZVPD single points in PySCF, in three functionals in SMD water, 4 runs (45 to 50 atoms): 536 to 842 s each on 16 vCPUs (AMD EPYC).", "vibrations with outer waters by B3LYP-D4 in C-PCM water, in PySCF, 5 runs (40 to 48 atoms): 763 to 2,450 s each on 32 vCPUs (AMD EPYC).", "def2-TZVPD single points in PySCF, in three functionals in SMD water, 3 runs (40 atoms): 663 to 699 s each on 8 vCPUs (AMD EPYC).", "a search for forms with more bound waters by a learned potential (OrbMol-v2, with a cheap continuum), with single points by B3LYP-D4 in C-PCM water in PySCF (15 atoms): 30 s on 8 vCPUs (AMD EPYC)."]}